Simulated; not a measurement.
{"formula": "La4Cu", "space_group": "I4/m", "property": "relaxed structure and formation energy", "method": {"name": "r²SCAN", "program": "dft", "known_error": "On alloys and other crystals with few anions or none in our tests, it missed measured formation enthalpies by 0.05 eV per atom and volumes by 1.5% on average. Its competing phases and elements may have used any of our builds. Put on one zero, their energies agreed within 0.13 meV per atom in nine of ten, but about one magnetic run in fifty ended in another state."}, "notes": ["A learned potential took the relaxation's first steps, and DFT finished it. No distortion of lower symmetry was looked for, except any that an order of spins or orbitals brings, so the crystal may be unstable against one.", "The hull is built from a list of measured and predicted phases of these elements, in the same method. Most of those were relaxed by a learned potential and then loosely by DFT, which in a few left the potential's cell as it was.", "In our tests the cohesive energies of 22 transition metals missed by 0.4 eV per atom on average, and a compound carries its elements' errors in proportion.", "The states at the Fermi level are averaged over about 0.1 eV.", "The formation energy is relative to double hcp La and fcc Cu.", "Our list of phases has no other structure of this formula, so none was compared."], "caution": "Some of these results are doubtful; see the notes after them.", "values": {"formation_energy_eV_per_atom": -0.064, "energy_above_hull_meV_per_atom": 5, "cohesive_energy_eV_per_atom": 3.99, "band_gap_eV": 0.0, "states_at_fermi_level_per_eV_per_atom": 1.0, "unenhanced_sommerfeld_coefficient_mJ_per_K2_per_mol_of_atoms": 2.36, "density_g_per_cm3": 6.29, "volume_Å3_per_atom": 32.7, "magnetic_order": "antiferromagnetic", "kind_of_order_is_decided_in_this_method": true, "net_moment_μB_per_formula_unit": 0.0, "dimensions_of_bonding": 3, "is_polar": false, "nearest_neighbours_Å": {"La–Cu": 3.13}, "neighbours": {"La": "2 Cu at 3.13 Å (74° apart) and 10 La at 3.52 to 3.83 Å [distorted anticuboctahedron]", "Cu": "8 La at 3.13 Å [cube]"}, "shortest_distances_of_other_pairs_Å": {"Cu–Cu": 3.79}, "energy_above_that_mixture_meV_per_atom": 5}, "structure": {"cell": {"a": 9.294, "c": 3.786}, "sites": [["La", "8h", 0.2424, 0.4257, 0], ["Cu", "2a", 0, 0, 0]], "relaxed_in": "r²SCAN", "before_relaxation": {"source": "a calculated one from the Alexandria database", "space_group": "I4/m", "cell": {"a": 9.236, "c": 3.764}, "sites": [["La", "8h", 0.2378, 0.4239, 0], ["Cu", "2a", 0, 0, 0]]}}, "notes_on_the_results": {"notes": ["The relaxed crystal is itself among the listed phases, one from Alexandria.", "DFT often gives a metal weak moments that the real one lacks, so this one's may not be real."]}, "run_times": {"relaxation_and_ground_state": ["The learned potential PET-MAD, first guess at the structure, which DFT may not use (5 atoms): 13 s on 4 vCPUs (AMD EPYC).", "r²SCAN single point, 10 runs: from 4 s (5 atoms, 192 k-points, light settings) to 62 s (5 atoms, 648 k-points, spin-polarised) on 4 vCPUs, summing to 5.0 min.", "r²SCAN single point (10 atoms, 96 k-points, spin-polarised, light settings): 31 s on 16 vCPUs (AMD EPYC).", "r²SCAN relaxation (5 atoms, 320 k-points, spin-polarised, 6 steps): 69 s on 4 vCPUs (Intel Xeon 6975P-C).", "r²SCAN relaxation (5 atoms, 320 k-points, spin-polarised, 5 steps): 22 s on 16 vCPUs (AMD EPYC).", "r²SCAN single point with band energies (5 atoms, 648 k-points, bands at 370 k-points, spin-polarised): 5 s on one H100 GPU.", "Together these used 40 vCPU-minutes and 5 s of an H100."]}}